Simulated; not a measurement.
{"formula": "Sr3MnSb2O9", "space_group": "P-3m1", "property": "magnetic moments under pressure", "method": {"name": "r²SCAN+U (U = 1.7 eV on Mn), from cells of slightly less and more volume with the shape and atoms relaxed, at 0 K", "program": "dft", "known_error": "In our tests of r²SCAN on three strongly magnetic metals, the net moment's fall with pressure was within 12% of the measured one in two of them, but three times too small in YFe₂, and in 29 crystals whose d ln m/d ln V was 1 or more, another meta-GGA found no magnetic order in half, and typically differed by a factor of two in the rest."}, "notes": ["The values leave out spin–orbit coupling.", "The remaining notes are on the crystal's structure and ground state.", "A non-collinear magnetic order, of which none was calculated, may be lower.", "r²SCAN+U can choose the wrong magnetic order, or give one to a crystal that really has none."], "caution": "The crystal's structure or ground state is in some doubt; see the notes after the results.", "structure": {"cell": {"a": 5.695, "c": 7.021}, "sites": [["Sr", "1a", 0, 0, 0], ["Sr", "2d", "1/3", "2/3", 0.3489], ["Mn", "1b", 0, 0, 0.5], ["Sb", "2d", "1/3", "2/3", 0.8303], ["O", "3e", 0.5, 0, 0], ["O", "6i", 0.1704, 0.8296, 0.6778]], "relaxed_in": "r²SCAN+U (U = 1.7 eV on Mn)", "starting_structure": "a calculated one from the Alexandria database"}, "values": {"log_moment_slope_with_log_volume": 0.08, "hydrostatic_bulk_modulus_GPa": 147}, "ground_state": {"method": "r²SCAN+U", "program": "dft", "energy_above_hull_meV_per_atom": 26, "magnetic_order": "antiferromagnetic"}, "notes_on_the_results": {"notes": ["With 2% less and more volume (steps of 0.02 in ln V), and the shape and atoms relaxed, in the same magnetic order, the pressure changes by +3.08 and −2.80 GPa, which is a bulk modulus of 147 GPa. Each 1% of volume changes a by 0.34% and c by 0.32%.", "The integral of the spin density's size, which is 0.33 μB per atom, changes by −0.15% when squeezed and by +0.15% when stretched, so d ln m/d ln V is 0.08.", "The remaining notes are on the crystal's structure and ground state.", "The crystal comes out as a metal with its U, which suits insulators: a U favours moments, and an order of charges or orbitals that would open a gap can be missed."]}, "run_times": {"this_property": ["r²SCAN+U relaxation in a fixed cell, 7 runs (30 atoms, 240 k-points, spin-polarised): from 67 s (2 steps) to 2.6 min (5 steps) on 16 vCPUs (AMD EPYC), summing to 13 min."]}}